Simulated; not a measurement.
{"formula": "In2S3", "space_group": "R-3c", "property": "electronic permittivity and Born charges", "method": {"name": "HSE06 perturbation theory, with the ions held, on the structure from r²SCAN", "program": "dft", "known_error": "In our tests of HSE06 on 19 crystals without moments, the electronic permittivity was typically 2% from the measured one, and at worst 35% too low."}, "notes": ["The indices and the reflectance, at normal incidence, hold well below the gap and above the vibrations, and the polarisability is by Clausius and Mossotti's relation. A single permittivity is a mean over directions, and the single index and the reflectance follow from the mean electronic permittivity. The principal indices are listed lowest first, and the birefringence is their spread.", "Tensors have x along a and y in the plane of a and b, and a Born tensor is that of the atom at its site's listed position, with a row for each direction of the field.", "The structure's stability wasn't tested in HSE06.", "The remaining notes are on the crystal's structure and ground state.", "The measured crystal that matches it was made under high pressure, and may be only metastable at normal pressure.", "A real form can lie above another if it is made at high pressure or temperature. DFT can also misrank two forms, as r²SCAN puts rutile above anatase, and hcp Co above bcc."], "caution": "Some of these results are doubtful; see the notes after them.", "structure": {"cell": {"a": 6.601, "c": 17.728}, "sites": [["In", "12c", 0, 0, 0.1455], ["S", "18e", 0.2995, 0, 0.25]], "relaxed_in": "r²SCAN", "starting_structure": "a measured one from the Crystallography Open Database"}, "values": {"electronic_permittivity": 7.48, "refractive_index": 2.73, "principal_refractive_indices": [2.719, 2.743, 2.743], "birefringence": 0.023, "reflectance_below_the_gap": 0.216, "electronic_polarisability_Å3_per_formula_unit": 18.2, "electronic_permittivity_tensor": [[7.52, 0, 0], [0, 7.52, 0], [0, 0, 7.4]], "born_charges_e": [{"site": "In", "mean": 3.93, "tensor": [[3.94, 0.14, 0], [-0.14, 3.94, 0], [0, 0, 3.89]]}, {"site": "S", "mean": -2.62, "tensor": [[-2.73, 0, 0], [0, -2.53, 0.65], [0, 0.87, -2.6]]}]}, "measured": ["Measured on In2S3 (β, I41/amd): electronic permittivity 6.5 (300 K, n-type).", "Measured on In2S3 (I41/amd): electronic permittivity 6.5.", "Measured on In2S3 (γ, P-3m1): refractive index 3.06 (300 K, As-doped)."], "ground_state": {"method": "r²SCAN", "program": "dft", "energy_above_hull_meV_per_atom": 21, "magnetic_order": "none"}, "notes_on_the_results": {"notes": ["The field's k-mesh was a little too coarse. So the response is corrected by two thirds of the change that r²SCAN shows from that mesh to a converged one, since HSE06's electronic permittivity changed by about that share in our tests. Uncorrected, its mean is 7.34.", "Where the gap without exact exchange is narrow or closed, as it is here, HSE06's electronic permittivity can be far off.", "The remaining notes are on the crystal's structure and ground state.", "The crystal lies 21 meV per atom above another structure of this formula, a measured one (COD 4000813) in space group I4_1/amd.", "At its size, the gap in r²SCAN is typically 20 to 40% too narrow, by our tests, and can be under half the real one."]}, "run_times": {"this_property": ["HSE06 single point (10 atoms, 50 k-points): 40 s on 16 vCPUs (AMD EPYC).", "HSE06 DFPT permittivity and Born charges with their ground state (10 atoms, 50 k-points): 9.8 min on 16 vCPUs (Intel Xeon).", "r²SCAN DFPT permittivity and Born charges with their ground state, 2 runs (10 atoms): 49 s (50 k-points) and 11 min (100 k-points, 1,344-point k-mesh for the field's response in a reduced basis) on 16 vCPUs (Intel Xeon).", "Together these used 6.0 vCPU-hours."]}}